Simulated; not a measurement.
{"formula": "SrRh4In2Ge4", "space_group": "I-42m", "property": "band gap", "method": {"name": "HSE06, without phonons or spin–orbit coupling", "program": "dft", "known_error": "In our tests HSE06 closed several narrow gaps, of up to 0.3 eV, and an optical one of 0.75 eV. A zero can also be false where the real crystal has a lower symmetry."}, "caution": "Some of these results are doubtful; see the notes after them.", "structure": {"cell": {"a": 6.929, "c": 8.712}, "sites": [["Sr", "2a", 0, 0, 0], ["Rh", "8i", 0.1569, 0.1569, 0.3974], ["In", "4c", 0, 0.5, 0], ["Ge", "8i", 0.1834, 0.1834, 0.6923]], "relaxed_in": "r²SCAN", "starting_structure": "a calculated one, made by putting other elements into a structure from the Materials Project or the Crystallography Open Database and relaxing it with the learned potential PET-OMat"}, "values": {"band_gap_eV": 0.0, "band_gap_with_spin_orbit_eV": null}, "ground_state": {"method": "r²SCAN", "program": "dft", "energy_above_hull_meV_per_atom": 3, "band_gap_eV": 0.0, "magnetic_order": "none"}, "notes_on_the_results": {"notes": ["The valence and conduction bands overlap, by at least 0.17 eV.", "With spin–orbit coupling a gap may open where bands touch or cross.", "HSE06 with spin–orbit coupling wasn't run, since so plain a metal would have no gap with it either."]}, "run_times": {"this_property": ["HSE06 single point with band energies (11 atoms, 75 k-points, bands at 5 k-points): 37 s on 16 vCPUs (AMD EPYC)."]}}